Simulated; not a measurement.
{"formula": "Sr2PdAuAl4", "space_group": "Amm2", "property": "Bader charges", "method": {"name": "r²SCAN, with Bader's analysis of the density", "program": "our DFT code", "known_error": "In our tests on over 100 crystals, our DFT code's and VASP's mean charges of an element differed by 0.01 e in the median, and by about 0.3 e at most, in perchlorates, where our DFT code's match a calculation with all the electrons."}, "notes": ["Sites are numbered by element in the order of the structure's list, and are given only where an element's atoms differ by 0.05 e or more.", "A Bader charge is not an oxidation state: in a salt it's usually smaller, and in an alloy it also counts how the atoms share the space.", "Our own script averages the atoms' charges, and gives any maximum of the density on a bond between two like atoms of a non-metal or metalloid to those atoms.", "Electrons between the atoms, as in an electride, count as an atom's unless the density has a maximum there.", "The values leave out spin–orbit coupling."], "values": {"mean_charges_e": {"Sr": 1.34, "Pd": -3.07, "Au": -3.27, "Al": 0.91}, "charges_of_unlike_sites_e": {"Al1": 0.89, "Al2": 0.94}, "mean_basin_volumes_Å3": {"Sr": 20.6, "Pd": 34.4, "Au": 37.7, "Al": 17.3}}, "structure": {"cell": {"a": 7.393, "b": 4.26, "c": 11.589}, "sites": [["Sr", "2a", 0, 0, 0], ["Sr", "2b", 0.5, 0, 0.098], ["Pd", "2a", 0, 0, 0.2698], ["Au", "2b", 0.5, 0, 0.8243], ["Al", "4c", 0.1846, 0, 0.7245], ["Al", "4c", 0.3062, 0, 0.371]], "relaxed_in": "r²SCAN", "starting_structure": "a calculated one from the Open Quantum Materials Database"}, "ground_state": {"method": "r²SCAN", "program": "our DFT code", "energy_above_hull_meV_per_atom": 8, "magnetic_order": "none"}, "run_times": {"this_property": ["Our DFT code, r²SCAN single point with Bader charges (8 atoms, 540 k-points): 38 s on 4 vCPUs (AMD EPYC)."]}}